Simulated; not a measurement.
{"formula": "YNb2Co9", "space_group": "R-3m", "property": "relaxed structure and formation energy", "method": {"name": "r²SCAN", "program": "dft", "known_error": "On magnetic metals in our tests, it missed measured formation enthalpies by 0.08 eV per atom and volumes by 2% on average. Its competing phases and elements may have used any of our builds. Put on one zero, their energies agreed within 0.13 meV per atom in nine of ten, but about one magnetic run in fifty ended in another state."}, "notes": ["A learned potential took the relaxation's first steps, and DFT finished it. No distortion of lower symmetry was looked for, except any that an order of spins or orbitals brings, so the crystal may be unstable against one.", "The hull is built from a list of measured and predicted phases of these elements, in the same method. Most of those were relaxed by a learned potential and then loosely by DFT, which in a few left the potential's cell as it was.", "In our tests the cohesive energies of 22 transition metals missed by 0.4 eV per atom on average, and a compound carries its elements' errors in proportion.", "The states at the Fermi level are averaged over about 0.1 eV.", "A label such as Co1 counts that element's sites, in the structure's order.", "The formation energy is relative to hcp Y (ferromagnetic in r²SCAN, unlike the real metal; the moments lower that metal by about 40 meV per Y atom), bcc Nb and ferromagnetic fcc Co (lower in r²SCAN than its usual form).", "Our list of phases has no other structure of this formula, so none was compared.", "r²SCAN puts the magnetic metals Cr, Fe and Co too low in energy beside many of their compounds, so one that has been made can seem unstable, most of all where that element is among its competing phases. In our tests, the formation energies of CoSb, Co₂P, Zr₂Co, HfCo₂, FeGe, FeSi and Cr₃Si lay about 0.1 to 0.2 eV per atom above measured ones, but those of Pt's alloys with Cr or Fe (CrPt₃, FePt, FePt₃ and Fe₃Pt) lay about as far below.", "r²SCAN can give a metal moments that are too large, or that the real one lacks, and can choose the wrong order."], "values": {"formation_energy_eV_per_atom": -0.05, "energy_above_hull_meV_per_atom": 44, "cohesive_energy_eV_per_atom": 5.01, "band_gap_eV": 0.0, "states_at_fermi_level_per_eV_per_atom": 1.14, "unenhanced_sommerfeld_coefficient_mJ_per_K2_per_mol_of_atoms": 2.69, "density_g_per_cm3": 8.41, "volume_Å3_per_atom": 13.25, "magnetic_order": "ferromagnetic", "kind_of_order_is_decided_in_this_method": true, "net_moment_μB_per_formula_unit": 14.33, "dimensions_of_bonding": 3, "is_polar": false, "nearest_neighbours_Å": {"Co–Co": 2.38, "Nb–Co": 2.79, "Y–Co": 2.79}, "neighbours": {"Y": "18 Co (6 at 2.79 and 12 at 3.14 Å) and 2 Nb at 3.42 Å", "Nb": "12 Co (3 at 2.79, 6 at 2.80 and 3 at 2.84 Å), 3 Nb at 2.97 Å and 1 Y at 3.42 Å", "Co1": "6 Co at 2.38 Å and 6 Nb at 2.84 Å [icosahedron]", "Co2": "9 Co (3 at 2.43, 3 at 2.46 and 3 at 2.79 Å) and 3 Y at 2.79 Å", "Co3": "7 Co at 2.38 to 2.46 Å, 3 Nb (1 at 2.79 and 2 at 2.80 Å) and 2 Y at 3.14 Å [icosahedron]"}, "lowest_mixture_of_other_formulas": [{"formula": "YCo11", "space_group": "I4_1/amd", "share_of_atoms": 0.52, "formation_energy_eV_per_atom": -0.06, "structure_is_from": "our own calculations"}, {"formula": "NbCo", "space_group": "Pm-3m", "share_of_atoms": 0.333, "formation_energy_eV_per_atom": -0.127, "structure_is_from": "the Materials Project"}, {"formula": "Y3Co8", "space_group": "Im-3m", "share_of_atoms": 0.147, "formation_energy_eV_per_atom": -0.14, "structure_is_by_analogy": true}], "energy_above_that_mixture_meV_per_atom": 44}, "structure": {"cell": {"a": 4.836, "c": 23.547}, "sites": [["Y", "3a", 0, 0, 0], ["Nb", "6c", 0, 0, 0.1452], ["Co", "3b", 0, 0, 0.5], ["Co", "6c", 0, 0, 0.3328], ["Co", "18h", 0.1655, 0.8345, 0.2482]], "relaxed_in": "r²SCAN", "before_relaxation": {"source": "a calculated one from the Alexandria database", "space_group": "R-3m", "cell": {"a": 4.825, "c": 23.433}, "sites": [["Y", "3a", 0, 0, 0], ["Nb", "6c", 0, 0, 0.1405], ["Co", "3b", 0, 0, 0.5], ["Co", "6c", 0, 0, 0.3356], ["Co", "18h", 0.1632, 0.8368, 0.2473]]}}, "run_times": {"relaxation_and_ground_state": ["The learned potential PET-OMat, first guess at the structure, which DFT may not use (12 atoms): 8 s on 4 vCPUs (Intel Xeon).", "r²SCAN single point, 5 runs (12 atoms): from 12 s (64 k-points, spin-polarised) to 60 s (242 k-points, spin-polarised, light settings) on 4 vCPUs (Intel Xeon), summing to 2.5 min.", "r²SCAN single point, 11 runs (spin-polarised): from 8 s (24 atoms, 121 k-points, light settings) to 2.4 min (24 atoms, 300 k-points) on 16 vCPUs, summing to 8.7 min.", "r²SCAN relaxation, 2 runs (12 atoms, 256 k-points, spin-polarised): 22 s (2 steps) and 2.3 min (9 steps) on 16 vCPUs.", "r²SCAN single point, 4 runs (12 atoms, spin-polarised, light settings): from 81 s (256 k-points) to 9.4 min (242 k-points) on 4 vCPUs (Intel Xeon), summing to 21 min.", "r²SCAN single point, 2 runs (12 atoms, 500 k-points, spin-polarised): 36 to 51 s each on 16 vCPUs (Intel Xeon).", "r²SCAN relaxation, 3 runs (spin-polarised): from 40 s (12 atoms, 256 k-points, 6 steps) to 2.8 min (24 atoms, 128 k-points, 8 steps) on 16 vCPUs (Intel Xeon), summing to 6.1 min.", "r²SCAN single point with band energies (12 atoms, 500 k-points, bands at 154 k-points, spin-polarised): 30 s on 16 vCPUs (AMD EPYC).", "Together these used 6.8 vCPU-hours."]}}